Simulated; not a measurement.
{"formula": "CaScAu4Ga2", "space_group": "R-3m", "property": "Mössbauer parameters", "of": {"nucleus": "197Au"}, "method": {"name": "r²SCAN", "program": "dft", "known_error": "Those of linear gold(I) were 11 to 38% too small, and those of square-planar gold(III) up to 1.9 mm/s off, most of all where the measured one is near zero."}, "notes": ["Spin–orbit coupling is left out, which can move the gradients at and beside Au. In our tests it moved some heavy elements' by next to nothing, and Bi's in Bi₂Se₃ by over half.", "The line was fitted to shifts from −1.47 to +2.45 mm/s, so one outside that range may be further off."], "structure": {"cell": {"a": 4.569, "c": 25.453}, "sites": [["Ca", "3a", 0, 0, 0], ["Sc", "3b", 0, 0, 0.5], ["Au", "6c", 0, 0, 0.125], ["Au", "6c", 0, 0, 0.3922], ["Ga", "6c", 0, 0, 0.2458]], "relaxed_in": "r²SCAN", "starting_structure": "a calculated one from the Alexandria database"}, "values": {"sites": {"Au1": {"isomer_shift_mm_per_s": null, "quadrupole_splitting_mm_per_s": 0.41, "Vzz_1e21_V_per_m2": 3.85, "asymmetry": 0, "Vzz_axis": "along c (towards a neighbouring Ga)"}, "Au2": {"isomer_shift_mm_per_s": null, "quadrupole_splitting_mm_per_s": 2.27, "Vzz_1e21_V_per_m2": 21.4, "asymmetry": 0, "Vzz_axis": "along c (towards a neighbouring Sc)"}}}, "ground_state": {"method": "r²SCAN", "program": "dft", "energy_above_hull_meV_per_atom": 116, "magnetic_order": "none"}, "notes_on_the_results": {"notes": ["The parameters are for atoms at rest. Velocities are for the γ ray of 77.3 keV. The splitting has the sign of eQVzz, for the ground level's tabulated quadrupole moment Q of +547 mb (Stone, IAEA, INDC(NDS)-0833, 2021). A site's number counts its element's sites in the structure's order.", "At Au1 the isomer shift comes out as +4.09 mm/s.", "At Au2 the isomer shift comes out as +4.87 mm/s.", "By Löwdin's projections in the DFT code, Au1's d orbitals hold 9.63 electrons, and dxy + dx²−y² − (dxz + dyz)/2 − dz² is −0.04, with z along the axis of Vzz; Au2's d orbitals hold 9.64 electrons, and dxy + dx²−y² − (dxz + dyz)/2 − dz² is 0.00, with z along the axis of Vzz. These counts move charge from anions to cations, so they compare only between sites with like neighbours, and to about 0.03 electron. A positive imbalance makes Vzz more positive, but uneven p orbitals, which aren't counted, often outweigh it.", "The isomer shift is against a source in Pt, from the density at the nucleus by a straight line that is fitted to the measured shifts of 12 sites. It misses those by nearly a fifth of their range, so the shift isn't given as a value."]}, "run_times": {"this_property": ["r²SCAN single point with electric field gradients (8 atoms, 2,916 k-points): 56 s on 4 vCPUs (Intel Xeon).", "r²SCAN single point with electric field gradients on a coarser k-mesh as a check (8 atoms, 1,372 k-points): 69 s on 4 vCPUs (Intel Xeon).", "r²SCAN single point (8 atoms, 722 k-points): 28 s on 4 vCPUs (AMD EPYC).", "Together these used 10 vCPU-minutes."]}}